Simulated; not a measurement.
{"formula": "LaZrAl4", "space_group": "F-43m", "property": "orbital make-up of the electronic states", "method": {"name": "r²SCAN, with Löwdin's projections of the states", "program": "our DFT code", "known_error": "In our tests on 61 crystals, our DFT code and VASP agreed within 0.05 eV on a centre and 1 point on a share nine times in ten, but another choice of orbitals often changes a share by 10 to 60% of itself, and typically moves a centre by 0.1 eV, or by 0.3 for an early metal's d and 0.7 for a metal's p."}, "notes": ["Our DFT code projects the states on free atoms' orbitals, made orthogonal by Löwdin's method, and our own script averages over energy, so counts and shares are approximate.", "A shell's centre is the mean energy of the middle 80% of its filled states, over all its element's atoms, and its marks are the means around their 10% and 90% points. Its count includes its share of the bonds, so a formally empty shell has one too.", "Energies are from the Fermi level, and states are counted down to −12 eV, or −17 for La 5d, Zr 4d and Al 3p. A shell may have gaps between its marks, so its centre is a mean and needn't be a level. Weight in a distant band can pull a mark far out, and the centre too.", "Densities of states are of both spins, and are converged to about 5%, except beside narrow peaks and in dips. Those at the Fermi level are averaged over about 0.1 eV, so beside a steep edge they take in its tail.", "The rest of the states lies in shells that aren't named, such as most elements' outer s, or in no orbital, as between the atoms. Most metals' empty p shells aren't projected on, so their neighbours' counts and shares take in part of that weight.", "The d shell of La is wide enough to take in part of the neighbours' states, so its weight in the filled states and at the Fermi level can be too high.", "The f shell of La is empty in the free atom, so its count is mixed in from other states, and its weight in the filled states and at the Fermi level depends much on the projection."], "structure": {"cell": {"a": 7.842}, "sites": [["La", "4a", 0, 0, 0], ["Zr", "4c", 0.25, 0.25, 0.25], ["Al", "16e", 0.6247, 0.6247, 0.6247]], "relaxed_in": "r²SCAN", "starting_structure": "a calculated one from the Alexandria database"}, "values": {"filled_shells": {"La 5d": {"electrons_per_atom": 2.6, "centre_eV": -2.24, "lower_mark_eV": -5.6, "upper_mark_eV": -0.3}, "La 4f": {"electrons_per_atom": 0.2, "centre_eV": -1.67, "lower_mark_eV": -4.0, "upper_mark_eV": -0.3}, "Zr 4d": {"electrons_per_atom": 3.0, "centre_eV": -1.56, "lower_mark_eV": -4.6, "upper_mark_eV": -0.3}, "Al 3p": {"electrons_per_atom": 2.2, "centre_eV": -3.31, "lower_mark_eV": -7.9, "upper_mark_eV": -0.8}}, "states_at_the_fermi_level_per_eV_per_atom": 0.32, "mean_states_per_eV_per_atom_in_ranges_from_the_fermi_level": {"−1.5 to 0 eV": 0.55, "−0.3 to 0 eV": 0.5, "0 to 0.3 eV": 0.54, "0 to 1.5 eV": 0.59}, "shares_at_the_fermi_level_percent": {"Zr 4d": 48, "La 5d": 26, "Al 3p": 12, "La 4f": 2, "the rest": 12}, "states_at_the_fermi_level_per_eV_per_atom_of_its_element": {"La 5d": 0.48, "La 4f": 0.035, "Zr 4d": 0.91, "Al 3p": 0.058}}, "ground_state": {"method": "r²SCAN", "program": "our DFT code", "energy_above_hull_meV_per_atom": 119, "magnetic_order": "none"}, "notes_on_the_results": {"notes": ["Within 1.5 eV of the Fermi level the density of states, per eV and atom and averaged over about 0.1 eV, is highest (0.92) at −0.30 eV. It stays above half of that from −0.58 to −0.18 eV. Within 1.5 eV of the Fermi level it is lowest (0.28) at −1.40 eV."]}, "run_times": {"this_property": ["Our DFT code, r²SCAN single point with density of states (6 atoms, 8×8×8 k-mesh, 15×15×15 k-mesh for the density of states): 40 s on 4 vCPUs (Intel Xeon)."]}}